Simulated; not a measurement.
{"formula": "Nb4SnC2S", "space_group": "P-6m2", "property": "relaxed structure and formation energy", "method": {"name": "r²SCAN", "program": "dft", "known_error": "On alloys and other crystals with few anions or none in our tests, it missed measured formation enthalpies by 0.05 eV per atom and volumes by 1.5% on average. Its competing phases and elements may have used any of our builds. Put on one zero, their energies agreed within 0.13 meV per atom in nine of ten, but about one magnetic run in fifty ended in another state."}, "notes": ["A learned potential took the relaxation's first steps, and DFT finished it. No distortion of lower symmetry was looked for, except any that an order of spins or orbitals brings, so the crystal may be unstable against one.", "The values with spin–orbit coupling rest on a further run, with no atom moved. All the others leave it out.", "The hull is built from a list of measured and predicted phases of these elements, in the same method. Most of those were relaxed by a learned potential and then loosely by DFT, which in a few left the potential's cell as it was.", "In our tests the cohesive energies of 22 transition metals missed by 0.4 eV per atom on average, and a compound carries its elements' errors in proportion.", "The states at the Fermi level are averaged over about 0.1 eV.", "A label such as Nb1 counts that element's sites, in the structure's order.", "Our list of phases has no other structure of this formula, so none was compared."], "values": {"formation_energy_eV_per_atom": -0.722, "energy_above_hull_meV_per_atom": 0, "cohesive_energy_eV_per_atom": 6.62, "band_gap_eV": 0.0, "states_at_fermi_level_per_eV_per_atom": 0.38, "unenhanced_sommerfeld_coefficient_mJ_per_K2_per_mol_of_atoms": 0.89, "density_g_per_cm3": 7.62, "volume_Å3_per_atom": 14.88, "magnetic_order": "none", "formation_energy_with_spin_orbit_eV_per_atom": -0.722, "band_gap_with_spin_orbit_eV": 0.0, "states_at_fermi_level_with_spin_orbit_per_eV_per_atom": 0.38, "dimensions_of_bonding": 3, "is_polar": false, "nearest_neighbours_Å": {"Nb–C": 2.19, "Nb–S": 2.6, "Nb–Sn": 3.01}, "neighbours": {"Nb1": "3 C at 2.22 Å, 3 S at 2.60 Å and 10 Nb (3 at 2.92, 6 at 3.30 and 1 at 3.56 Å) [NbC₃S₃ octahedron, angles 78 to 96°]", "Nb2": "3 C at 2.19 Å, 9 Nb (3 at 2.92 and 6 at 3.30 Å) and 3 Sn at 3.01 Å", "Sn": "6 Nb at 3.01 Å and 6 Sn at 3.30 Å [anticuboctahedron]", "C": "6 Nb (3 at 2.19 and 3 at 2.22 Å)", "S": "6 Nb at 2.60 Å"}, "lowest_mixture_of_other_formulas": [{"formula": "Nb2SnC", "space_group": "P6_3/mmc", "share_of_atoms": 0.5, "formation_energy_eV_per_atom": -0.486, "structure_is_from": "the Materials Project"}, {"formula": "Nb6C5", "space_group": "C2/m", "share_of_atoms": 0.258, "formation_energy_eV_per_atom": -0.699, "structure_is_from": "the Materials Project"}, {"formula": "Nb3S4", "space_group": "P6_3/m", "share_of_atoms": 0.219, "formation_energy_eV_per_atom": -1.303, "structure_is_from": "the Materials Project"}, {"formula": "Nb2C", "space_group": "Pnma", "share_of_atoms": 0.023, "formation_energy_eV_per_atom": -0.591, "structure_is_from": "the Materials Project"}], "energy_above_that_mixture_meV_per_atom": 0}, "structure": {"cell": {"a": 3.295, "c": 12.656}, "sites": [["Nb", "2g", 0, 0, 0.3595], ["Nb", "2h", "1/3", "2/3", 0.1841], ["Sn", "1a", 0, 0, 0], ["C", "2i", "2/3", "1/3", 0.2695], ["S", "1d", "1/3", "2/3", 0.5]], "relaxed_in": "r²SCAN", "before_relaxation": {"source": "a calculated one from the Open Quantum Materials Database", "space_group": "P-6m2", "cell": {"a": 3.296, "c": 12.782}, "sites": [["Nb", "2g", 0, 0, 0.36], ["Nb", "2h", "1/3", "2/3", 0.1831], ["Sn", "1a", 0, 0, 0], ["C", "2i", "2/3", "1/3", 0.269], ["S", "1d", "1/3", "2/3", 0.5]]}}, "notes_on_the_results": {"notes": ["Through its 3 C and 3 S, Nb1 shares a face with 1 Nb, edges with 9 Nb, and corners with 9 Nb (Nb–C/S–Nb 137 to 179°). Through its 3 C, Nb2 shares edges with 3 Nb, and corners with 9 Nb (Nb–C–Nb 98 to 179°). That count leaves out Sn.", "The formation energy is relative to bcc Nb, grey Sn, graphite and orthorhombic S₈.", "No lower state came from starting with parallel spins."]}, "run_times": {"relaxation_and_ground_state": ["The learned potential PET-MAD, first guess at the structure, which DFT may not use (8 atoms): 13 s on 4 vCPUs (AMD EPYC).", "r²SCAN single point, 5 runs (8 atoms): from 8 s (363 k-points, light settings) to 16 s (900 k-points) on 4 vCPUs (AMD EPYC), summing to 60 s.", "r²SCAN relaxation (8 atoms, 363 k-points, 7 steps): 17 s on 4 vCPUs (AMD EPYC).", "r²SCAN relaxation (8 atoms, 900 k-points, 5 steps): 9 s on 16 vCPUs (AMD EPYC).", "r²SCAN single point with band energies (8 atoms, 576 k-points, bands at 184 k-points): 16 s on 4 vCPUs (AMD EPYC).", "r²SCAN single point with density of states (8 atoms, 243 k-points, 1,944-point k-mesh for the density of states): 14 s on 4 vCPUs (AMD EPYC).", "r²SCAN+SOC single point with density of states (8 atoms, 243 k-points, 1,944-point k-mesh for the density of states): 20 s on 16 vCPUs (AMD EPYC).", "Together these used 16 vCPU-minutes."]}}